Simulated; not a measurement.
{"formula": "K3WO3F3", "space_group": "R3", "property": "relaxed structure and formation energy", "method": {"name": "r²SCAN", "program": "dft", "known_error": "On oxides and halides in our tests, it missed measured formation enthalpies by 0.07 eV per atom and volumes by 1% on average. Its competing phases and elements may have used any of our builds. Put on one zero, their energies agreed within 0.13 meV per atom in nine of ten, but about one magnetic run in fifty ended in another state."}, "notes": ["A learned potential took the relaxation's first steps, and DFT finished it. No distortion of lower symmetry was looked for, except any that an order of spins or orbitals brings, so the crystal may be unstable against one.", "The values with spin–orbit coupling rest on a further run, with no atom moved. All the others leave it out.", "The hull is built from a list of measured and predicted phases of these elements, in the same method. Most of those were relaxed by a learned potential and then loosely by DFT, which in a few left the potential's cell as it was.", "In our tests the cohesive energies of 22 transition metals missed by 0.4 eV per atom on average, and a compound carries its elements' errors in proportion.", "A label such as K1 counts that element's sites, in the structure's order.", "The formation energy is relative to bcc K, bcc W, O₂ molecules and F₂ molecules.", "Our list of phases has no other structure of this formula, so none was compared.", "In a wide-gap oxide of Ti, V, Nb, Ta, Mo or W, the gap in r²SCAN is typically 0 to 15% below the measured edge of absorption, by our tests."], "structure": {"cell": {"a": 6.231, "c": 15.25}, "sites": [["K", "3a", 0, 0, 0], ["K", "3a", 0, 0, 0.2362], ["K", "3a", 0, 0, 0.5019], ["W", "3a", 0, 0, 0.7468], ["O", "9b", 0.0503, 0.4506, 0.4643], ["F", "9b", 0.1243, 0.719, 0.3176]], "relaxed_in": "r²SCAN", "before_relaxation": {"source": "a calculated one, made by putting other elements into a structure from the Materials Project or the Crystallography Open Database and relaxing it with the learned potential PET-OMat", "space_group": "R3", "cell": {"a": 6.288, "c": 16.056}, "sites": [["K", "3a", 0, 0, 0], ["K", "3a", 0, 0, 0.2265], ["K", "3a", 0, 0, 0.4971], ["W", "3a", 0, 0, 0.7366], ["O", "9b", 0.0484, 0.4458, 0.4536], ["F", "9b", 0.1227, 0.7196, 0.3113]]}}, "values": {"formation_energy_eV_per_atom": -2.76, "energy_above_hull_meV_per_atom": 0, "cohesive_energy_eV_per_atom": 4.93, "band_gap_eV": 5.05, "gap_is_direct": true, "least_direct_gap_eV": 5.05, "density_g_per_cm3": 3.95, "volume_Å3_per_atom": 17.09, "magnetic_order": "none", "formation_energy_with_spin_orbit_eV_per_atom": -2.754, "band_gap_with_spin_orbit_eV": 4.96, "least_direct_gap_with_spin_orbit_eV": 4.96, "dimensions_of_bonding": 3, "is_polar": true, "nearest_neighbours_Å": {"W–O": 1.77, "W–F": 2.09, "K–F": 2.56}, "neighbours": {"K1": "3 F at 2.67 Å and 6 O (3 at 2.91 and 3 at 3.47 Å)", "K2": "3 F at 2.56 Å and 3 O at 2.66 Å [KF₃O₃ octahedron, angles 87 to 98°]", "K3": "3 F at 2.72 Å and 3 O at 2.73 Å", "W": "3 O at 1.77 Å and 3 F at 2.09 Å [WO₃F₃ octahedron, uneven bonds, angles 76 to 102°]", "O": "1 W at 1.77 Å and 4 K (3 at 2.66 to 2.91 and 1 at 3.47 Å)", "F": "1 W at 2.09 Å and 3 K (1 at 2.56, 1 at 2.67 and 1 at 2.72 Å)"}, "shortest_distances_of_other_pairs_Å": {"K–K": 3.6, "K–W": 3.73}, "lowest_mixture_of_other_formulas": [{"formula": "K2W2O7", "space_group": "P2_1/c", "share_of_atoms": 0.367, "formation_energy_eV_per_atom": -2.396, "structure_is_from": "the Materials Project"}, {"formula": "KF", "space_group": "Fm-3m", "share_of_atoms": 0.333, "formation_energy_eV_per_atom": -2.929, "structure_is_from": "the Materials Project"}, {"formula": "K2WO2F4", "space_group": "Pbcn", "share_of_atoms": 0.3, "formation_energy_eV_per_atom": -2.869, "structure_is_by_analogy": true}], "energy_above_that_mixture_meV_per_atom": -45}, "measured": ["Measured on K3WO3F3 (phase not stated): band gap 4.3 eV (single crystal, inter-band transition energy).", "Measured on K3WO3F3 (monoclinic, Cm): band gap 4.3 eV (298 K, minimum energy of interband transitions).", "Measured on K3WO3F3 (monoclinic, Cm): band gap 4.3 eV (298 K)."], "notes_on_the_results": {"notes": ["The relaxed crystal is itself among the listed phases, one from OQMD.", "No moments survive from a start with parallel spins.", "The band gap is direct, at the zone-boundary point k = (0, 0, 1.5). Here k is in the reciprocal axes of the conventional cell."]}, "run_times": {"relaxation_and_ground_state": ["The learned potential PET-MAD, first guess at the structure, which DFT may not use (10 atoms): 11 s on 4 vCPUs (Intel Xeon).", "r²SCAN single point, 3 runs (10 atoms): from 9 s (50 k-points) to 21 s (6×6×6 k-mesh) on 4 vCPUs (Intel Xeon), summing to 46 s.", "r²SCAN relaxation (10 atoms, 4×4×4 k-mesh, 7 steps): 29 s on 4 vCPUs (Intel Xeon).", "r²SCAN single point with band energies, 2 runs (10 atoms, 4×4×4 k-mesh): 16 s (bands at 27 k-points) and 36 s (bands at 80 k-points) on 4 vCPUs (Intel Xeon).", "r²SCAN+SOC single point with band energies (10 atoms, 50 k-points, bands at 8 k-points): 8 s on 16 vCPUs (Intel Xeon).", "Together these used 11 vCPU-minutes."]}}